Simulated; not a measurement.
{"formula": "Ba2Ho(BO3)2Cl", "space_group": "P2_1/m", "property": "electronic permittivity and Born charges", "method": {"name": "HSE06 perturbation theory, with the ions held, on the structure from r²SCAN", "program": "our DFT code", "known_error": "In our tests of HSE06 on 19 crystals without moments, the electronic permittivity was typically 2% from the measured one, and at worst 35% too low, but no tested crystal had 4f in the core."}, "notes": ["The indices and the reflectance, at normal incidence, hold well below the gap and above the vibrations, and the polarisability is by Clausius and Mossotti's relation. A single permittivity is a mean over directions, and the single index and the reflectance follow from the mean electronic permittivity. The principal indices are listed lowest first, and the birefringence is their spread.", "Tensors have x along a and y in the plane of a and b, and a Born tensor is that of the atom at its site's listed position, with a row for each direction of the field. An element's sites are numbered in the structure's order.", "The structure's stability wasn't tested in HSE06.", "The remaining notes are on the crystal's structure and ground state.", "Ho is calculated as trivalent, with its 4f electrons held in the core, so their moment and levels are left out. Its PAW file is pslibrary's, regenerated with an added f projector that was set by agreement with VASP.", "The gap in r²SCAN is usually too narrow, but the 4f levels that are left out, above all Pr's and Tb's, can really lie inside a wide gap, and make the real one narrower still."], "values": {"electronic_permittivity": 3.01, "refractive_index": 1.73, "principal_refractive_indices": [1.68, 1.757, 1.764], "birefringence": 0.085, "reflectance_below_the_gap": 0.072, "electronic_polarisability_Å3_per_formula_unit": 18.2, "electronic_permittivity_tensor": [[3.06, 0, -0.12], [0, 3.09, 0], [-0.12, 0, 2.88]], "born_charges_e": [{"site": "Ba1", "mean": 2.68, "tensor": [[2.88, 0, -0.1], [0, 2.71, 0], [-0.17, 0, 2.44]]}, {"site": "Ba2", "mean": 2.66, "tensor": [[2.46, 0, -0.33], [0, 2.69, 0], [-0.27, 0, 2.84]]}, {"site": "Ho", "mean": 3.88, "tensor": [[3.99, 0, -0.04], [0, 3.79, 0], [0.14, 0, 3.85]]}, {"site": "B1", "mean": 2.09, "tensor": [[1.9, 0, -1.09], [0, 2.89, 0], [-1.2, 0, 1.46]]}, {"site": "B2", "mean": 2.06, "tensor": [[2.93, 0, -0.38], [0, 2.7, 0], [-0.48, 0, 0.54]]}, {"site": "O1", "mean": -1.98, "tensor": [[-2.15, 0, 0.58], [0, -1.68, 0], [0.62, 0, -2.11]]}, {"site": "O2", "mean": -1.97, "tensor": [[-3.11, 0, 0.15], [0, -1.6, 0], [0.24, 0, -1.21]]}, {"site": "O3", "mean": -2.05, "tensor": [[-1.6, -0.2, 0.36], [-0.17, -2.62, 0.48], [0.35, 0.42, -1.92]]}, {"site": "O4", "mean": -2.0, "tensor": [[-2.11, 0.21, 0.24], [0.22, -2.47, -0.34], [0.23, -0.29, -1.44]]}, {"site": "Cl", "mean": -1.3, "tensor": [[-1.48, 0, -0.01], [0, -1.34, 0], [-0.04, 0, -1.09]]}]}, "structure": {"cell": {"a": 6.412, "b": 5.297, "c": 11.283, "beta": 96.17}, "sites": [["Ba", "2e", 0.0915, 0.25, 0.205], ["Ba", "2e", 0.3433, 0.25, 0.5757], ["Ho", "2e", 0.3484, 0.25, 0.9138], ["B", "2e", 0.6232, 0.25, 0.2733], ["B", "2e", 0.7898, 0.25, 0.9278], ["O", "2e", 0.4761, 0.25, 0.3531], ["O", "2e", 0.9938, 0.25, 0.9075], ["O", "4f", 0.2921, 0.5272, 0.764], ["O", "4f", 0.3255, 0.5303, 0.0649], ["Cl", "2e", 0.8513, 0.25, 0.5869]], "relaxed_in": "r²SCAN", "starting_structure": "a measured one from the Crystallography Open Database"}, "ground_state": {"method": "r²SCAN", "program": "our DFT code", "energy_above_hull_meV_per_atom": 0, "magnetic_order_without_4f_moments": "none"}, "run_times": {"this_property": ["Our DFT code, HSE06 single point (24 atoms, 8 k-points): 56 s on 16 vCPUs (AMD EPYC).", "Our DFT code, HSE06 DFPT permittivity and Born charges with their ground state (24 atoms, 8 k-points): 4.7 min on 16 vCPUs (AMD EPYC).", "Together these used 90 vCPU-minutes."]}}